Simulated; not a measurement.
{"formula": "YGaGe", "space_group": "Cc", "property": "band gap", "method": {"name": "HSE06, without phonons or spin–orbit coupling", "program": "dft", "known_error": "In our tests HSE06 closed several narrow gaps, of up to 0.3 eV, and an optical one of 0.75 eV. A zero can also be false where the real crystal has a lower symmetry."}, "structure": {"cell": {"a": 5.914, "b": 5.889, "c": 7.711, "beta": 112.08}, "sites": [["Y", "4a", 0, 0.1144, 0], ["Ga", "4a", 0.1154, 0.4131, 0.6662], ["Ge", "4a", 0.3875, 0.1039, 0.8333]], "relaxed_in": "r²SCAN", "starting_structure": "a calculated one from the Alexandria database"}, "values": {"band_gap_eV": 0.0}, "ground_state": {"method": "r²SCAN", "program": "dft", "energy_above_hull_meV_per_atom": 19, "band_gap_eV": 0.0, "magnetic_order": "none"}, "notes_on_the_results": {"notes": ["The valence and conduction bands overlap, by at least 0.35 eV."]}, "run_times": {"this_property": ["HSE06 single point with band energies (6 atoms, 147 k-points, bands at 12 k-points): 31 s on 16 vCPUs (Intel Xeon)."]}}